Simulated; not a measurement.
{"formula": "FrPbAs", "space_group": "R3m", "property": "relaxed structure and formation energy", "method": {"name": "r²SCAN+rVV10", "program": "our DFT code", "known_error": "On compounds with a large volume per atom in our tests, it missed measured formation enthalpies by 0.06 eV per atom and volumes by 1.7% on average."}, "notes": ["A learned potential took the relaxation's first steps, and DFT finished it. No distortion of lower symmetry was looked for, except any that an order of spins or orbitals brings, so the crystal may be unstable against one.", "The values with spin–orbit coupling rest on a further run, with no atom moved. All the others leave it out. In our tests on six compounds, our DFT code and VASP differed by 0.01 eV per atom on average in the coupling's effect on the formation energy.", "The hull is built from a list of measured and predicted phases of these elements, in the same method. Most of those were relaxed by a learned potential and then loosely by DFT, which in a few left the potential's cell as it was.", "Our list of phases has no other structure of this formula, so none was compared.", "Nearly all the compounds of Fr from which the hull is built are copies of like elements' compounds, so a missing competing phase is likelier than usual.", "Francium has no stable isotope, so this crystal is radioactive.", "Its two gaps alone don't show whether spin–orbit coupling has inverted the bands.", "Without spin–orbit coupling, the gap in r²SCAN+rVV10 of a compound of Pb, Bi or Po can be far wider than the real one, as it is in PbTe and Bi₂Te₃.", "With spin–orbit coupling a gap in r²SCAN+rVV10 is usually too narrow, unless the bands are inverted, so it needn't be nearer the real one than the gap without."], "caution": "Some of these results are doubtful; see the notes after them.", "structure": {"cell": {"a": 4.355, "c": 20.867}, "sites": [["Fr", "3a", 0, 0, 0], ["Pb", "3a", 0, 0, 0.484], ["As", "3a", 0, 0, 0.2139]], "relaxed_in": "r²SCAN+rVV10", "before_relaxation": {"source": "a guess, made by putting other elements into another crystal's structure, with its cell estimated from like compounds, by learned potentials and a fit to DFT's volumes", "space_group": "R3m", "cell": {"a": 4.446, "c": 20.691}, "sites": [["Fr", "3a", 0, 0, 0], ["Pb", "3a", 0, 0, 0.4845], ["As", "3a", 0, 0, 0.2148]]}}, "values": {"formation_energy_eV_per_atom": -0.437, "energy_above_hull_meV_per_atom": 0, "band_gap_eV": 0.67, "gap_is_direct": false, "least_direct_gap_eV": 0.83, "density_g_per_cm3": 7.34, "volume_Å3_per_atom": 38.09, "magnetic_order": "none", "formation_energy_with_spin_orbit_eV_per_atom": -0.426, "band_gap_with_spin_orbit_eV": 0.36, "least_direct_gap_with_spin_orbit_eV": 0.42, "dimensions_of_bonding": 3, "is_polar": true, "nearest_neighbours_Å": {"Pb–As": 2.84, "Fr–As": 3.54}, "neighbours": {"Fr": "3 As at 3.54 Å [FrAs₃, with angles of 76°; 1 more As at 4.46 Å]", "Pb": "3 As at 2.84 Å [PbAs₃ trigonal pyramid]", "As": "3 Pb at 2.84 Å and 3 Fr at 3.54 Å"}, "lowest_mixture_of_other_formulas": [{"formula": "Fr2As3", "space_group": "Fmmm", "share_of_atoms": 0.556, "formation_energy_eV_per_atom": -0.536, "structure_is_by_analogy": true}, {"formula": "FrPb4", "space_group": "I4/mmm", "share_of_atoms": 0.238, "formation_energy_eV_per_atom": -0.183, "structure_is_by_analogy": true}, {"formula": "Fr4Pb9", "space_group": "P2_1/c", "share_of_atoms": 0.206, "formation_energy_eV_per_atom": -0.277, "structure_is_by_analogy": true}], "energy_above_that_mixture_meV_per_atom": -39}, "notes_on_the_results": {"notes": ["With a gap as narrow as this crystal's, r²SCAN+rVV10 can put the wrong valley lowest, as it does in Ge.", "Through its 3 As, Pb shares corners with 6 Pb (Pb–As–Pb 100°). That count leaves out Fr.", "The strongest bonds, judged by their lengths, form a three-dimensional network only if contacts that aren't among the listed neighbours are counted too, of which the shortest is Fr–Pb at 4.03 Å.", "The formation energy is relative to bcc Fr (a calculated form, as the solid has never been made), fcc Pb and grey As.", "The relaxed crystal is itself among the listed phases, one built by analogy with a form of CsPbAs.", "No moments survive from a start with parallel spins.", "The band gap is indirect, from a point near k = (0.05, 0.07, 1.46) to the zone-boundary point k = (0, 0, 1.5). At their nearest, the two edges' k-points lie 0.17 Å⁻¹ apart. The least direct gap lies at a point near k = (0, 0.07, 1.45). Here k is in the reciprocal axes of the conventional cell."]}, "run_times": {"relaxation_and_ground_state": ["The learned potential PET-MAD, first guess at the structure, which DFT may not use (3 atoms): 11 s on 4 vCPUs (AMD EPYC).", "Our DFT code, r²SCAN+rVV10 single point, 2 runs (3 atoms, 108 k-points): 12 s and 35 s (spin-polarised) on 4 vCPUs (Intel Xeon).", "Our DFT code, r²SCAN+rVV10 relaxation, 2 runs (3 atoms): 1.9 min (196 k-points, 8 steps) and 2.0 min (392 k-points, 6 steps) on 4 vCPUs (Intel Xeon).", "Our DFT code, r²SCAN+rVV10 single point with band energies, 4 runs (3 atoms, 196 k-points): from 21 s (bands at 24 k-points) to 45 s (bands at 151 k-points) on 4 vCPUs (Intel Xeon), summing to 2.1 min.", "Our DFT code, r²SCAN+rVV10+SOC single point with band energies (3 atoms, 108 k-points, bands at 11 k-points): 37 s on 4 vCPUs (Intel Xeon).", "Our DFT code, r²SCAN+rVV10+SOC single point with band energies (3 atoms, 108 k-points, with a search for the band edges over many further k-points): 46 s on 16 vCPUs (Intel Xeon).", "Together these used 43 vCPU-minutes."]}}